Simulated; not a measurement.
{"formula": "K2Hg2(SO3)Cl4", "space_group": "P2_1/m", "property": "dielectric response", "method": {"name": "r²SCAN perturbation theory, at 0 K", "program": "dft", "known_error": "In our tests against measurements, in r²SCAN, electronic permittivities of main-group and closed-shell compounds were typically 4% too high (65 crystals)."}, "notes": ["The indices and the reflectance, at normal incidence, hold well below the gap and above the vibrations, and the polarisability is by Clausius and Mossotti's relation. A single permittivity is a mean over directions, and the single index and the reflectance follow from the mean electronic permittivity. The principal indices are listed lowest first, and the birefringence is their spread.", "Tensors have x along a and y in the plane of a and b, and a Born tensor is that of the atom at its site's listed position, with a row for each direction of the field. An element's sites are numbered in the structure's order.", "The listed frequencies are harmonic, at Γ and transverse, with each degenerate set given once, and a negative one is imaginary. Stability away from Γ wasn't calculated.", "The values leave out spin–orbit coupling.", "The remaining notes are on the crystal's structure and ground state.", "The gap in r²SCAN is typically 20 to 30% too narrow, by our tests."], "caution": "Some of these results are doubtful; see the notes after them.", "values": {"static_permittivity": null, "electronic_permittivity": 3.2, "ionic_permittivity": null, "refractive_index": 1.79, "principal_refractive_indices": [1.737, 1.743, 1.88], "birefringence": 0.143, "reflectance_below_the_gap": 0.08, "electronic_polarisability_Å3_per_formula_unit": 27.9, "static_permittivity_tensor": null, "electronic_permittivity_tensor": [[3.04, 0, 0.1], [0, 3.04, 0], [0.1, 0, 3.51]], "born_charges_e": [{"site": "K1", "mean": 1.28, "tensor": [[1.26, 0, 0], [0, 1.21, 0], [-0.17, 0, 1.38]]}, {"site": "K2", "mean": 1.34, "tensor": [[1.22, 0, 0.05], [0, 1.27, 0], [0.18, 0, 1.54]]}, {"site": "Hg1", "mean": 1.81, "tensor": [[2.01, 0, 0.08], [0, 1.86, 0], [0.01, 0, 1.55]]}, {"site": "Hg2", "mean": 2.09, "tensor": [[2.09, 0, 0.16], [0, 2.24, 0], [0.11, 0, 1.93]]}, {"site": "O1", "mean": -1.58, "tensor": [[-2.01, 0, -0.52], [0, -0.76, 0], [-1.15, 0, -1.96]]}, {"site": "O2", "mean": -1.57, "tensor": [[-1.09, -0.45, 0.23], [-0.43, -1.65, 0.5], [0.3, 0.74, -1.97]]}, {"site": "S", "mean": 2.95, "tensor": [[2.47, 0, 0.03], [0, 2.41, 0], [0.52, 0, 3.97]]}, {"site": "Cl1", "mean": -1.53, "tensor": [[-2.07, 0, 0.31], [0, -1.81, 0], [0.44, 0, -0.71]]}, {"site": "Cl2", "mean": -0.85, "tensor": [[-0.74, 0, 0.08], [0, -0.75, 0], [-0.14, 0, -1.08]]}, {"site": "Cl3", "mean": -0.99, "tensor": [[-1.05, 0, -0.28], [0, -0.76, 0], [-0.18, 0, -1.16]]}, {"site": "Cl4", "mean": -1.37, "tensor": [[-0.99, 0, -0.34], [0, -1.61, 0], [-0.23, 0, -1.51]]}], "infrared_active_frequencies_cm-1": [-24, 21, 37, 45, 47, 51, 61, 66, 71, 86, 93, 95, 108, 115, 118, 118, 127, 129, 143, 144, 172, 216, 223, 224, 258, 269, 331, 499, 513, 625, 1001, 1130, 1180], "permittivity_that_each_adds": null, "other_optical_frequencies_cm-1": [21, 26, 35, 40, 42, 48, 51, 57, 60, 65, 72, 75, 81, 98, 101, 106, 119, 120, 130, 132, 144, 149, 159, 161, 202, 222, 229, 264, 276, 327, 500, 516, 633, 1015, 1140, 1196], "highest_polar_longitudinal_frequency_cm-1": 1195}, "structure": {"cell": {"a": 9.612, "b": 5.997, "c": 10.253, "beta": 110.57}, "sites": [["K", "2e", 0.1014, 0.25, 0.1776], ["K", "2e", 0.628, 0.25, 0.9444], ["Hg", "2e", 0.0857, 0.25, 0.6336], ["Hg", "2e", 0.613, 0.25, 0.4723], ["O", "2e", 0.3521, 0.25, 0.9184], ["O", "4f", 0.1384, 0.0471, 0.9331], ["S", "2e", 0.1905, 0.25, 0.8823], ["Cl", "2e", 0.3382, 0.25, 0.5325], ["Cl", "2e", 0.4793, 0.25, 0.2311], ["Cl", "2e", 0.7769, 0.25, 0.7085], ["Cl", "2e", 0.9185, 0.25, 0.391]], "relaxed_in": "r²SCAN", "starting_structure": "a calculated one from the Materials Project"}, "ground_state": {"method": "r²SCAN", "program": "dft", "energy_above_hull_meV_per_atom": 36, "magnetic_order": "none"}, "notes_on_the_results": {"notes": ["The static permittivity is too unsure to count as a result. A polar vibration, at 24i cm⁻¹, is too near zero to tell whether the crystal would distort, since for such a vibration a real frequency under 29 cm⁻¹ can't be told from an imaginary one. From the electrons and the real vibrations alone, the static permittivity would be 17.8 along b, and from 9.91 to 19.0 in the plane of a and c, with a mean of 15.6. That leaves out a polar vibration that came out imaginary or at zero, so a real crystal's value may be far higher for a field along that vibration's dipole.", "The lowest optical vibration's kinetic energy is 67% O and 24% K, and the highest one's 59% O and 41% S.", "By site, the lowest vibration's kinetic energy is 41% O1, 26% O2 and 24% K2.", "The structure's symmetry forbids piezoelectricity."]}, "run_times": {"this_property": ["r²SCAN DFPT Γ-point phonons, permittivity and Born charges with their ground state (24 atoms, 16 k-points, further k-points of its own for the field's response): 86 s on 16 vCPUs (AMD EPYC)."]}}